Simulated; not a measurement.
{"step": "N2H4* → NH2NH* + H*", "covered_by": "tmm*, 3 in the cell, or 2.9 a nm²", "abbreviations": {"tmm": "trimethylenemethane, C4H6"}, "face": "Ru(0001)", "about": "Part of a network of reactions for the thermal atomic layer deposition of Ru on itself. The slab was cut from the crystal at rev-vdW-DF2's lattice (a = 2.711, c = 4.276 Å), and is 6.4 Å thick, with its lowest 50% of atoms held. In rev-vdW-DF2's tests of this slab with Cl, CO and an adatom, a finer k-mesh than the energies' moved an energy of adsorption by up to 0.01 eV (0.5%), a wider cell (where the site was the same) by 0.01 eV (0.6%), and more held layers by 0.07 eV (3.3%), where the percentages are of those energies' mean size.", "method": "Plane-wave PAW DFT in our DFT code. rev-vdW-DF2 made the structures and vibrations, from starts that learned potentials proposed, and r²SCAN+rVV10, optB88-vdW and RPBE are single points on those structures. optB88-vdW is close kin to rev-vdW-DF2, so their agreement shows little. RPBE has no dispersion, so it binds large fragments too weakly, to the slab and to each other. A star marks what is adsorbed. Energies are electronic, with no zero-point energy unless they say so. PET-MAD ran with D3 dispersion. The slab is Ru64, with its lowest 32 atoms held, in a cell of 1.02 nm² by 22.5 Å, with a dipole correction. Its k-mesh is 2×2 shifted for structures and 3×3 shifted for energies, which are extrapolated from a Gaussian smearing of 0.2 eV. Each energy had a search for lower electronic states. rev-vdW-DF2's also tested for a magnet, and the other methods have spin only where it found one. In a bond or a structure the slab's atoms are marked (s) and the layer's (l), and z is from the slab's highest atom under the layer alone. Atoms count as bonded within 1.22 times the sum of their covalent radii plus 0.1 Å, and hollows of different stacking aren't told apart. Wavenumbers are with the slab held still, so by the reduced mass the stretch of a bond to one of its atoms is too low, by up to about half where that atom is much the lighter. The layer is held still too, so the stretch of a heavy atom's bond to one of its light atoms can be several times too low. The layer's copies are spectators, and whatever the equation names is added to them. Every structure has that same count, which stay whole on the slab but are arranged anew, and its energy is taken against the layer alone, as its own search arranged it, which needn't be the lowest way. What is added can squeeze the spectators into the rest of a small cell, which can cost more than on a wide face at this coverage. Only a metal atom that is added, bare or in a complex, may bond to spectators, and not if one of its ligands is their like. Any other bond to one counts as another species, and so as another step. Whether such a layer would form, or last at a process's temperature, isn't tested here. Each reactant and product is at its lowest found, in a cell of its own with the whole layer.", "the_layer_alone_in_rev-vdW-DF2": {"copies_by_their_bonds": {"C to 1 Ru (×3)": 2, "C to 1 Ru (×4)": 1}}, "search": "The learned potential PET-MAD began 18 scans and 40 guesses with the bonds half made, tried tops in 64 further arrangements of the spectators, and refined the lowest. DFT tried 3 of its lowest paths, and a lower one may exist. Moves between sites, of the spectators too, are taken to be faster than the step.", "known_errors": ["Against 15 barriers of small molecules on Ru, Rh, Ir and NiAl, derived from measurements (three are those of functionals that match molecular beams, one of them RPBE), the mean absolute error was 0.41 eV (46% of the mean size) in rev-vdW-DF2, 0.50 (55%) in r²SCAN+rVV10, 0.35 (39%) in optB88-vdW and 0.16 (18%) in RPBE. On average rev-vdW-DF2 put the 7 from the gas 0.56 eV (77%) too low, the 5 splittings on the surface 0.29 eV (31%) too low and the 3 recombinations 0.28 eV (22%) too high. In rev-vdW-DF2, 29 differences between them of over 0.2 eV (0.87 on average) were 58% off, and 86% had the right sign. So rev-vdW-DF2 missed our pass mark (0.2 eV and 25%, with differences under 50% off and 85% right in sign). RPBE met it. Trends between faces are barely tested. No measured case had a halogen, a precursor or a large ligand, or was on Mo or a silicide.", "That check is of clean faces. Among spectators only two values were checked, water's binding among O on Ru and CO's barrier to burning among O on Rh (with 0.44 of a layer, against the measured 0.5), and the mean absolute error was 0.18 eV (20% of the mean size) in rev-vdW-DF2, 0.33 (37%) in r²SCAN+rVV10, 0.18 (21%) in optB88-vdW and 0.27 (30%) in RPBE. These are too few for a pass.", "A lower arrangement may exist. A fragment that is no step's reactant has seldom had such a start.", "Of 161 random states and tops on covered faces, a search twice as long from another seed found one lower by over 0.1 eV for 29 (18%), by 1.12 eV at most, and only a higher one for 25. It found one for 1 of the 2 that had none.", "In 14 random cases with no spin in the narrower cells, VASP's r²SCAN+rVV10 gave the saddles' heights over their two ends within 0.008 eV of this program's on average (1.0% of their mean size), and 0.04 eV at worst."], "outcome": "The top is a saddle that was converged on DFT's forces, with a negative curvature along its mode. DFT relaxations from its two sides gave the structures before and after it. Those could stop at 0.05 eV/Å, so either may be a shelf and no true minimum.", "top_above_the_reactants_eV": {"covered": {"rev-vdW-DF2": 0.72, "r²SCAN+rVV10": 0.77, "optB88-vdW": 0.76, "RPBE": 0.8, "range": "0.08 eV, 10% of their mean size (0.05 eV without RPBE)"}, "clean": {"rev-vdW-DF2": 0.86, "r²SCAN+rVV10": 0.93, "optB88-vdW": 0.9, "RPBE": 0.92}}, "top_above_the_free_molecule_eV": {"covered": {"rev-vdW-DF2": 0.07, "r²SCAN+rVV10": -0.14, "optB88-vdW": 0.17, "RPBE": 1.58, "range": "1.72 eV, 351% of their mean size (0.31 eV without RPBE)", "signs": "differ"}, "clean": {"rev-vdW-DF2": -0.87, "r²SCAN+rVV10": -0.98, "optB88-vdW": -0.78, "RPBE": 0.13}}, "top_above_the_products_eV": {"covered": {"rev-vdW-DF2": 1.35, "r²SCAN+rVV10": 1.41, "optB88-vdW": 1.33, "RPBE": 1.27, "range": "0.14 eV, 10% of their mean size (0.08 eV without RPBE)"}, "clean": {"rev-vdW-DF2": 1.6, "r²SCAN+rVV10": 1.74, "optB88-vdW": 1.58, "RPBE": 1.53}}, "reaction_energy_eV": {"covered": {"rev-vdW-DF2": -0.63, "r²SCAN+rVV10": -0.64, "optB88-vdW": -0.57, "RPBE": -0.47, "range": "0.17 eV, 29% of their mean size (0.07 eV without RPBE)", "signs": "agree"}, "clean": {"rev-vdW-DF2": -0.74, "r²SCAN+rVV10": -0.81, "optB88-vdW": -0.68, "RPBE": -0.61}}, "rise_of_the_top_from_the_clean_face_eV": {"rev-vdW-DF2": 0.94, "r²SCAN+rVV10": 0.85, "optB88-vdW": 0.95, "RPBE": 1.44, "range": "0.59 eV, 56% of their mean size (0.10 eV without RPBE)", "signs": "agree"}, "rates": {"about": "By transition-state theory, at kT/h over the highest in free energy of the top and the two sides, with no tunnelling, diffusion or count of equivalent paths. Where two fragments meet, a constant is per site, and is to be multiplied by both coverages. The adsorbate's atoms vibrate harmonically on a rigid slab, with imaginary modes and those under 50 cm⁻¹ raised to that, which understates the entropy of what is loosely bound. They leave out the layer's own vibrations and the entropy of its arrangements.", "°C": [200, 300, 400], "forward": {"rev-vdW-DF2_zero_point_change_to_the_top_eV": -0.28, "rev-vdW-DF2_prefactor_over_the_top_at_300_°C_per_s": "3.1e+13", "log10_rate_constant_per_s": {"rev-vdW-DF2": [8.7, 9.6, 10.3], "r²SCAN+rVV10": [8.2, 9.3, 10.0], "optB88-vdW": [8.3, 9.3, 10.1], "RPBE": [7.9, 9.0, 9.8], "range": [0.8, 0.6, 0.5], "range_without_RPBE": [0.5, 0.3, 0.3]}}, "backward": {"rev-vdW-DF2_zero_point_change_to_the_top_eV": -0.1, "rev-vdW-DF2_prefactor_over_the_top_at_300_°C_per_s": "4.0e+13", "log10_rate_constant_per_s": {"rev-vdW-DF2": [0.1, 2.6, 4.3], "r²SCAN+rVV10": [-0.5, 2.1, 3.9], "optB88-vdW": [0.3, 2.7, 4.4], "RPBE": [1.1, 3.3, 5.0], "range": [1.6, 1.2, 1.1], "range_without_RPBE": [0.8, 0.6, 0.5]}}, "from_the_gas": {"about": "Of an ideal gas that is trapped at every collision, and then either leaves or takes this step, on 15 sites a nm². It assumes a free way to where the path begins, which may be a ready hole in the layer, so the real chance may be orders of magnitude lower.", "collisions_per_site_and_s_at_10_Pa": [14000.0, 13000.0, 12000.0], "log10_chance_per_collision_if_the_way_in_is_free": {"rev-vdW-DF2": [-3.2, -3.3, -3.3], "r²SCAN+rVV10": [-1.1, -1.5, -1.8], "optB88-vdW": [-4.3, -4.2, -4.1], "RPBE": [-19.3, -16.6, -14.6], "range": [18.2, 15.1, 12.8], "range_without_RPBE": [3.2, 2.7, 2.3]}}}, "in_rev-vdW-DF2": {"apart": {"N2H4*": "N to 1 Ru (×2)", "H*": "H to 3 Ru", "NH2NH*": "N to 2 Ru; N to 1 Ru"}, "along_the_path": {"before": {"eV_against_the_top_on_the_structures_mesh": -0.61, "parting_N4–H5_Å": 1.03, "bonded": "N to 1 Ru (×2)"}, "top": {"eV_against_the_top_on_the_structures_mesh": 0.0, "parting_N4–H5_Å": 1.48, "bonded": "N to 1 Ru (×2); H to 1 Ru"}, "after": {"eV_against_the_top_on_the_structures_mesh": -1.41, "parting_N4–H5_Å": 2.83, "bonded": "N to 1 Ru; N to 2 Ru; H to 3 Ru"}}, "at_the_top": {"bonds_to_the_slab_Å": {"N1–Ru(s)": [2.21], "N4–Ru(s)": [2.13], "H5–Ru(s)": [1.87]}, "own_bonds_Å": {"N1–H2": 1.03, "N1–H3": 1.03, "N1–N4": 1.44, "N4–H6": 1.03}, "bader_charge_e": -0.21, "bader_charges_e": {"N1": -0.68, "H2": 0.36, "H3": 0.38, "N4": -0.68, "H5": 0.07, "H6": 0.34}, "work_function_eV": {"the_layer_alone": 4.04, "with_it": 3.62}, "wavenumbers_cm-1": "1164i 154 192 217 332 376 423 521 632 906 984 1050 1194 1275 1549 3249 3291 3369", "to_the_nearest_spectators_Å": ["H3–H(l) 1.88", "H6–H(l) 2.30", "N4–C(l) 3.29"], "structure_Å": "N1 0.00 0.00 2.09; H2 -0.56 -0.73 2.55; H3 0.87 0.14 2.61; N4 -0.75 1.22 1.99; H5 -1.99 0.72 1.37; H6 -0.83 1.72 2.89; Ru(s) 0.42 -0.47 -0.02; Ru(s) -0.85 1.87 -0.03; Ru(s) -2.30 -0.43 -0.07; H(l) 2.56 0.92 2.39; H(l) 0.19 3.76 2.57; C(l) -2.62 3.92 2.11"}}, "notes": ["In RPBE the reactant lies above the free molecule at this structure, so barriers and rates from that state mean little there."], "doubts": ["The barrier to getting through the layer from the gas has no estimate here, and may be what limits this step."], "run_times": ["a search for a fragment's layers with the learned potential PET-MAD (124 atoms): 1,843 s on 16 vCPUs (AMD EPYC).", "anneals by molecular dynamics, and relaxations with a learned potential, and not DFT (94 atoms): 102 s on one shared H100.", "relaxations with a learned potential, and not DFT (94 atoms): 1 s on one shared H100.", "rev-vdW-DF2 relaxation of a slab in our DFT code, 4 runs (94 atoms): 94 to 155 s each on 16 vCPUs (AMD EPYC).", "rev-vdW-DF2 single point on a slab in our DFT code, with a search for lower electronic states, 4 runs (94 to 100 atoms): 39 to 356 s each on 16 vCPUs (AMD EPYC, Intel Xeon).", "a search for a fragment's poses with the learned potential PET-MAD (70 atoms): 143 s on 16 vCPUs (AMD EPYC).", "a search for a step's saddles with the learned potential PET-MAD, 2 runs (70 to 100 atoms): 1,123 to 1,416 s each on 16 vCPUs (AMD EPYC, Intel Xeon).", "a search for a fragment's poses among spectators with the learned potential PET-MAD (100 atoms): 297 s on 16 vCPUs (AMD EPYC).", "rev-vdW-DF2 search for a saddle and its ends in our DFT code, with the learned potential PET-MAD choosing the steps (100 atoms): 1,851 s on 16 vCPUs (Intel Xeon).", "r²SCAN+rVV10 single point on a slab in our DFT code, with a search for lower electronic states, 2 runs (94 to 100 atoms): 304 to 462 s each on 16 vCPUs (Intel Xeon).", "optB88-vdW single point on a slab in our DFT code, with a search for lower electronic states, 2 runs (94 to 100 atoms): 66 to 271 s each on 16 vCPUs (Intel Xeon).", "RPBE single point on a slab in our DFT code, with a search for lower electronic states, 2 runs (94 to 100 atoms): 52 to 88 s each on 16 vCPUs (Intel Xeon).", "rev-vdW-DF2 force constants of an adsorbate by finite differences in our DFT code (100 atoms): 518 s on 16 vCPUs (AMD EPYC)."]}